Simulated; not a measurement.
{"formula": "TlCaFe2Br8", "space_group": "P1", "property": "band gap", "method": {"name": "HSE06, without phonons or spin–orbit coupling, but for the values that name the coupling", "program": "dft", "known_error": "In our tests on 44 magnetic insulators of 3d metals, HSE06 missed the measured gap, mostly an edge of absorption, by 0.7 eV on average, and was usually too wide."}, "notes": ["Those differ slightly, which adds to the error of any difference between the runs, and can by itself fail a check.", "Whether the gap is direct is judged in the zone of the magnetic cell, which is twice as large as the crystal's primitive cell and folds its bands.", "That is with the moments along c, and is only an estimate, since a magnet's band edges may be other states in the two methods.", "The remaining notes are on the crystal's structure and ground state.", "r²SCAN+U+rVV10 can choose the wrong magnetic order, or give one to a crystal that really has none.", "With a U, an order of the d orbitals can distort a crystal far more than it really does."], "caution": "The crystal's structure or ground state is in some doubt; see the notes after the results.", "values": {"band_gap_eV": 1.55, "gap_type": "direct", "least_direct_gap_eV": 1.55, "band_gap_with_spin_orbit_eV": 1.52, "sizes_of_the_largest_moments_within_atomic_spheres_μB": {"Fe": 3.92, "Br": 0.17}}, "structure": {"cell": {"a": 6.71, "b": 6.773, "c": 9.734, "alpha": 90.14, "beta": 91.73, "gamma": 119.04}, "sites": [["Tl", "1a", 0, 0, 0], ["Ca", "1a", 0.0979, 0.0597, 0.4421], ["Fe", "1a", 0.4084, 0.713, 0.1897], ["Fe", "1a", 0.7792, 0.401, 0.7037], ["Br", "1a", 0.0601, 0.7038, 0.2718], ["Br", "1a", 0.1162, 0.409, 0.6289], ["Br", "1a", 0.415, 0.3688, 0.2612], ["Br", "1a", 0.4527, 0.7507, 0.9455], ["Br", "1a", 0.4541, 0.0639, 0.6249], ["Br", "1a", 0.7501, 0.0649, 0.2754], ["Br", "1a", 0.7675, 0.7297, 0.6307], ["Br", "1a", 0.7889, 0.4035, 0.9419]], "relaxed_in": "r²SCAN+U+rVV10 (U = 2.5 eV on Fe)", "starting_structure": "a calculated one from the Alexandria database"}, "ground_state": {"method": "r²SCAN+U+rVV10", "program": "dft", "energy_above_hull_meV_per_atom": 69, "band_gap_eV": 1.0, "band_gap_with_spin_orbit_eV": 0.97, "magnetic_order": "antiferromagnetic"}, "notes_on_the_results": {"notes": ["The gap with spin–orbit coupling is HSE06's, less the 0.03 eV that the coupling takes from the gap in r²SCAN+U+rVV10 on this structure.", "The remaining notes are on the crystal's structure and ground state.", "The crystal's relaxation moved far from the starting structure.", "The crystal's relaxation began in space group P-3 with 12 atoms in the primitive cell, and didn't keep that symmetry."]}, "run_times": {"this_property": ["HSE06 single point with band energies (24 atoms, 12 k-points, bands at 7 k-points, spin-polarised): 2.9 min on 32 vCPUs (Intel Xeon).", "PBEsol+U single point (24 atoms, 4 k-points, spin-polarised): 55 s on 4 vCPUs (Intel Xeon).", "PBEsol+U single point (24 atoms, 4 k-points, spin-polarised): 11 s on 16 vCPUs (Intel Xeon).", "PBEsol+U search for the lowest filling of the orbitals (24 atoms, 4 k-points, spin-polarised, light settings): 9.5 min on 4 vCPUs (Intel Xeon).", "HSE06 single point with band energies (24 atoms, 12 k-points, bands at 7 k-points, spin-polarised): 36 min on 32 vCPUs (Intel Xeon).", "Together these used 21 vCPU-hours."]}}